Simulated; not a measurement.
{"formula": "ZnGaAlS4", "space_group": "I-4", "property": "dielectric response", "method": {"name": "r²SCAN perturbation theory, at 0 K", "program": "dft", "known_error": "In our tests against measurements, in r²SCAN, electronic permittivities of main-group and closed-shell compounds were typically 4% too high (65 crystals), and static ones under 20 were 4% off (85, mostly measured at room temperature)."}, "notes": ["The indices and the reflectance, at normal incidence, hold well below the gap and above the vibrations, and the polarisability is by Clausius and Mossotti's relation. A single permittivity is a mean over directions, and the single index and the reflectance follow from the mean electronic permittivity. The principal indices are listed lowest first, and the birefringence is their spread.", "Tensors have x along a and y in the plane of a and b, and a Born tensor is that of the atom at its site's listed position, with a row for each direction of the field.", "The listed frequencies are harmonic, at Γ and transverse, with each degenerate set given once. Stability away from Γ wasn't calculated.", "The static permittivity is for a cell that keeps its shape, so it leaves out any part from a piezoelectric strain.", "The remaining notes are on the crystal's structure and ground state.", "The gap in r²SCAN is typically 20 to 30% too narrow, by our tests."], "caution": "Some of these results are doubtful; see the notes after them.", "values": {"static_permittivity": 7.96, "electronic_permittivity": 5.1, "ionic_permittivity": 2.87, "refractive_index": 2.26, "principal_refractive_indices": [2.249, 2.249, 2.273], "birefringence": 0.024, "reflectance_below_the_gap": 0.149, "electronic_polarisability_Å3_per_formula_unit": 20.2, "static_permittivity_tensor": [[7.76, 0, 0], [0, 7.76, 0], [0, 0, 8.36]], "electronic_permittivity_tensor": [[5.06, 0, 0], [0, 5.06, 0], [0, 0, 5.17]], "born_charges_e": [{"site": "Zn", "mean": 1.99, "tensor": [[2.1, -0.29, 0], [0.29, 2.1, 0], [0, 0, 1.76]]}, {"site": "Ga", "mean": 2.64, "tensor": [[2.38, 0, 0], [0, 2.38, 0], [0, 0, 3.14]]}, {"site": "Al", "mean": 2.58, "tensor": [[2.66, 0.55, 0], [-0.55, 2.66, 0], [0, 0, 2.4]]}, {"site": "S", "mean": -1.8, "tensor": [[-1.87, -0.4, -0.55], [-0.27, -1.7, 0.3], [-0.44, 0.27, -1.83]]}], "infrared_active_frequencies_cm-1": [111, 129, 169, 174, 264, 306, 342, 350, 425, 447], "permittivity_that_each_adds": [0.27, 0.0, 0.05, 0.51, 0.51, 0.09, 0.26, 0.39, 0.58, 0.21], "other_optical_frequencies_cm-1": [228, 321, 364], "highest_polar_longitudinal_frequency_cm-1": 481}, "structure": {"cell": {"a": 5.311, "c": 10.383}, "sites": [["Zn", "2a", 0, 0, 0], ["Ga", "2c", 0, 0.5, 0.25], ["Al", "2b", 0, 0, 0.5], ["S", "8g", 0.2406, 0.2466, 0.6284]], "relaxed_in": "r²SCAN", "starting_structure": "a calculated one from the Materials Project"}, "ground_state": {"method": "r²SCAN", "program": "dft", "energy_above_hull_meV_per_atom": 3, "magnetic_order": "none"}, "notes_on_the_results": {"notes": ["The k-mesh may be coarse for the vibrations. It wasn't refined further, since a small error in their forces would change the static permittivity by under 4%.", "Of the 2.87 that the ions add to the mean permittivity, 0.58 comes from the vibration at 425 cm⁻¹ (kinetic energy 59% Al and 41% S), 0.51 from that at 264 cm⁻¹ (60% S and 28% Zn) and 0.51 from that at 174 cm⁻¹ (52% S and 45% Ga). The lowest vibration that adds 0.1 or more is at 111 cm⁻¹ (46% Zn, 30% S and 23% Ga), and adds 0.27. The polar vibrations' mean frequency, weighted by what each adds and taken over inverse squares, is 221 cm⁻¹.", "The lowest optical vibration's kinetic energy is 46% Zn, 30% S and 23% Ga, and the highest one's 58% Al and 42% S."]}, "run_times": {"this_property": ["r²SCAN DFPT Γ-point phonons, permittivity and Born charges with their ground state (7 atoms, 75 k-points, further k-points of its own for the field's response): 15 s on 16 vCPUs (AMD EPYC)."]}}